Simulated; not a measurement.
{"formula": "Na3CoSn3S8", "space_group": "R-3m", "property": "magnetic ground state among collinear orders", "method": {"name": "r²SCAN", "program": "dft", "known_error": "On insulators without a U in our tests, it told rightly whether a magnet has a net moment or is an antiferromagnet in 124 of 135, missed measured ordered moments by 0.4 μB on average, and gave an order to 9 of 22 that really have none. Its competing phases and elements may have used any of our builds. Put on one zero, their energies agreed within 0.13 meV per atom in nine of ten, but about one magnetic run in fifty ended in another state."}, "notes": ["The moments are spins alone, and a site's is that within a sphere whose radius is about 0.4 of its atom's shortest bond.", "A label such as S2 counts that element's sites, in the structure's order.", "The values with spin–orbit coupling rest on a further run, with no atom moved and the spins started along c. All the others leave it out."], "caution": "Some of these results are doubtful; see the notes after them.", "structure": {"cell": {"a": 7.438, "c": 20.268}, "sites": [["Na", "9d", 0.5, 0, 0.5], ["Co", "3a", 0, 0, 0], ["Sn", "9e", 0.5, 0, 0], ["S", "6c", 0, 0, 0.2565], ["S", "18h", 0.1606, 0.8394, 0.067]], "relaxed_in": "r²SCAN", "starting_structure": "a calculated one from the Alexandria database"}, "values": {"magnetic_order": "antiferromagnetic", "kind_of_order_is_decided_in_this_method": false, "net_moment_μB_per_formula_unit": 0.0, "site_moments_μB": {"Co": [2.26, -2.26], "Sn": [0.03, -0.03, 0.0], "S2": [0.05, -0.05]}, "with_spin_orbit": {"sizes_of_spin_moments_μB": {"Co": 2.25}}, "without_it_on_the_same_k_points": {"sizes_of_spin_moments_μB": {"Co": 2.25}}, "list_of_orders": [{"order": "the ground state's order (spins opposed in 2/3 of the Co–Co pairs at 7.44 Å and 2/3 at 8.00 Å)", "energy_meV_per_magnetic_atom": -81}, {"order": "spins opposed in 2/3 of the Co–Co pairs at 7.44 Å and 1/3 at 8.00 Å", "energy_meV_per_magnetic_atom": -80}, {"order": "parallel spins", "energy_meV_per_magnetic_atom": 0}, {"order": "spins opposed in none of the Co–Co pairs at 7.44 Å and all at 8.00 Å", "energy_meV_per_magnetic_atom": 0.4}]}, "ground_state": {"method": "r²SCAN", "program": "dft", "energy_above_hull_meV_per_atom": 52}, "notes_on_the_results": {"notes": ["By their coarse meshes of k-points, the list's energies can be several meV off.", "The magnetic order is undecided, since the states that were compared may fill their orbitals differently. The values are for the one that ends lowest. Spins are opposed in 2/3 of the Co–Co pairs at 7.44 Å and in 2/3 at 8.01 Å. The spins form alternating (012) layers, 5.4 Å apart. With its spins parallel, the net moment is 2.17 μB per formula unit, which counts the spin outside the spheres too.", "This is the lowest state found from seven collinear starts. The list's distances and energies, per Co, are from rougher runs with fewer k-points, on the structure relaxed from parallel spins. With the two compared states relaxed and with the full k-points, this state lies 78 meV per Co below parallel spins. The list leaves out the state without moments, which lies at +803. In the list, the states at 0 and +0.4 are metals.", "The starting structure's symmetry leaves electrons in a partly filled degenerate level, which this order's lower symmetry splits. Parallel spins weren't found with it split alike, so the difference between the two isn't a coupling of spins alone.", "In its magnetic order, a distortion shifts atoms by up to 0.01 Å, which is averaged out in the structure that is given.", "The ground state's band edges weren't searched for again with spin–orbit coupling, so its gap with that may be too wide.", "Without a U, the gap in r²SCAN of a compound with moments on an open d shell can be several times too narrow."]}}